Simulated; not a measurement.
{"material": "amorphous B₀.₆Al₀.₄O₁.₅ on Si", "family": "amorphous insulators on silicon, germanium and other cubic channels", "design": {"channel": "Si", "host": "B", "guest": "Al", "share": 0.4, "nitrogen": 0}, "what": "one periodic stack of amorphous B₀.₆Al₀.₄O₁.₅ and Si(001), with two interfaces", "formula": "Al23B35O103Si88", "method": "A stack is periodic, with two abrupt interfaces on Si(001), and has no native oxide, interlayer, hydrogen or fixed charge. The insulator has just enough extra anions to take the electrons of the faces' cut bonds. The insulator was melted and quenched between the faces by the learned potential PET-MAD, with every mass set to 25 u, under restraints that keep the channel whole, its back bonds free of anions, the anions apart and the film unpolarised. Then r²SCAN relaxed it for up to about eight steps at one k-point, with the channel's inner planes held, and lined up the two sides by the potentials at their atoms. The insulator's edges are medians over 6 cells of the glass alone, which PET-MAD quenched and r²SCAN relaxed. They are from PBE0 with 1/ε∞ of exact exchange, in one snapshot of PET-MAD's zero-point and 300 K vibrations. The channel's edges are HSE06's at r²SCAN's lattice, with the valence edge raised as spin–orbit coupling raises r²SCAN's. The code is our DFT code, but for the channel's lattice and spin–orbit shift and the glass's ε∞, which are VASP's.", "check_against_measurements": {"summary": "This method failed its check, against internal photoemission from one group on 12 channels and photoemission from seven groups on silicon. Between channels, a change in the insulator's conduction edge over the channel's valence edge was 0.68 eV off (root mean square), where 0.5 was allowed and predicting no change gives 0.70. A change of insulator was 0.69 eV off for electrons, against 0.64, and 0.87 for holes, against 0.92. Without silica, both were about twice as far off as predicting no change. Against internal photoemission, the conduction edges of insulators other than silica lay 0.5 eV too low on silicon, on average, and 0.5 eV too high on germanium. Barriers for holes were 0.7 eV too high on average, and Al₂O₃'s and HfO₂'s on silicon 0.9 to 2.3 eV too high. Nine of the alloy channels weren't compared, SiGe among them. The channel's gap, which the barrier for electrons subtracts, is unchecked, as are the density, the permittivity and the bonds.", "properties": {}}, "caveats": ["The potential feels no long-range field, and it sets where the ions near the interface end up, and so the interface's dipole. Melting eight pairs again in r²SCAN moved their mean barriers by up to 0.7 eV, and the standard errors leave that out.", "A stack has a gap if r²SCAN gives it over 0.3 eV at its one k-point. The others are averaged in, and the mean is unsound if they are the majority.", "By our own rule, a cell is partly crystallised if its cations' strongest Bragg peak is over half a perfect crystal's. Glassy ones have 0.15 to 0.4 of it, and some lie between.", "The hybrid's gaps of these glasses can miss those of real films by about 2 eV either way. Silica's is 9.9 eV against a measured 8.9 (Afanas'ev and Stesmans, 2000)."], "this_stack": {"electron_barrier_ev": 2.794, "hole_barrier_ev": 4.908, "r2scan_gap_at_one_k_point_ev": 1.134}, "mean_of_all_stacks": {"electron_barrier_ev": 2.439, "hole_barrier_ev": 5.264, "percent_with_a_gap": 90.0}, "partly_crystallised": false, "strongest_bragg_peak_of_the_cations": 0.134, "mean_atom_of_the_channel_faces": {"bonds_to_insulator_anions": 2.0, "bonds_to_insulator_cations": 0.0, "bonds_along_the_face": 0.0, "share_with_under_four_bonds": 0.0}, "largest_force_left_ev_angstrom": 0.069, "quench_ps": 14.4, "structure_from_learned_potential": {"lattice_angstrom": [[10.88, 0.0, 0.0], [0.0, 10.88, 0.0], [0.0, 0.0, 32.459]], "sites_fractional": [["Si", 0.0253, 0.0078, 0.4245], ["Si", 0.2187, 0.2209, 0.4142], ["Si", 0.9702, 0.4736, 0.4187], ["Si", 0.2656, 0.7567, 0.4084], ["Si", 0.4465, 0.9724, 0.4241], ["Si", 0.77, 0.2651, 0.4216], ["Si", 0.5192, 0.5117, 0.4173], ["Si", 0.7242, 0.7162, 0.4236], ["Si", 0.1142, 0.3703, 0.3764], ["Si", 0.3655, 0.1141, 0.3754], ["Si", 0.1206, 0.8765, 0.375], ["Si", 0.3847, 0.6188, 0.3727], ["Si", 0.6272, 0.3671, 0.3777], ["Si", 0.8767, 0.1161, 0.3819], ["Si", 0.6163, 0.8731, 0.385], ["Si", 0.8655, 0.6199, 0.3778], ["Si", 0.9925, 0.2429, 0.3354], ["Si", 0.2446, 0.9962, 0.3326], ["Si", 0.9941, 0.746, 0.3361], ["Si", 0.2467, 0.4952, 0.3355], ["Si", 0.4966, 0.245, 0.3364], ["Si", 0.7449, 0.9958, 0.3396], ["Si", 0.506, 0.7539, 0.3352], ["Si", 0.7467, 0.4954, 0.3346], ["Si", 0.125, 0.125, 0.2933], ["Si", 0.375, 0.375, 0.2933], ["Si", 0.125, 0.625, 0.2933], ["Si", 0.375, 0.875, 0.2933], ["Si", 0.625, 0.125, 0.2933], ["Si", 0.875, 0.375, 0.2933], ["Si", 0.625, 0.625, 0.2933], ["Si", 0.875, 0.875, 0.2933], ["Si", 0.0, 0.0, 0.2514], ["Si", 0.25, 0.25, 0.2514], ["Si", 0.0, 0.5, 0.2514], ["Si", 0.25, 0.75, 0.2514], ["Si", 0.5, 0.0, 0.2514], ["Si", 0.75, 0.25, 0.2514], ["Si", 0.5, 0.5, 0.2514], ["Si", 0.75, 0.75, 0.2514], ["Si", 0.125, 0.375, 0.2095], ["Si", 0.375, 0.125, 0.2095], ["Si", 0.125, 0.875, 0.2095], ["Si", 0.375, 0.625, 0.2095], ["Si", 0.625, 0.375, 0.2095], ["Si", 0.875, 0.125, 0.2095], ["Si", 0.625, 0.875, 0.2095], ["Si", 0.875, 0.625, 0.2095], ["Si", 0.0, 0.25, 0.1676], ["Si", 0.25, 0.0, 0.1676], ["Si", 0.0, 0.75, 0.1676], ["Si", 0.25, 0.5, 0.1676], ["Si", 0.5, 0.25, 0.1676], ["Si", 0.75, 0.0, 0.1676], ["Si", 0.5, 0.75, 0.1676], ["Si", 0.75, 0.5, 0.1676], ["Si", 0.125, 0.125, 0.1257], ["Si", 0.375, 0.375, 0.1257], ["Si", 0.125, 0.625, 0.1257], ["Si", 0.375, 0.875, 0.1257], ["Si", 0.625, 0.125, 0.1257], ["Si", 0.875, 0.375, 0.1257], ["Si", 0.625, 0.625, 0.1257], ["Si", 0.875, 0.875, 0.1257], ["Si", 0.9995, 0.0064, 0.0822], ["Si", 0.2484, 0.2502, 0.0848], ["Si", 0.9981, 0.5026, 0.0845], ["Si", 0.248, 0.7505, 0.085], ["Si", 0.5023, 0.0031, 0.0844], ["Si", 0.7514, 0.2495, 0.0802], ["Si", 0.5047, 0.4992, 0.0821], ["Si", 0.7551, 0.7432, 0.0841], ["Si", 0.1232, 0.3779, 0.0448], ["Si", 0.3794, 0.1339, 0.0435], ["Si", 0.1305, 0.8798, 0.043], ["Si", 0.3747, 0.63, 0.0437], ["Si", 0.6305, 0.378, 0.0361], ["Si", 0.8862, 0.1345, 0.0352], ["Si", 0.634, 0.876, 0.0459], ["Si", 0.8785, 0.6199, 0.0392], ["Si", 0.9995, 0.2897, 0.9932], ["Si", 0.2791, 0.9876, 0.0042], ["Si", 0.9881, 0.772, 0.0028], ["Si", 0.2586, 0.4896, 0.0049], ["Si", 0.4681, 0.2811, 0.9984], ["Si", 0.7745, 0.976, 0.003], ["Si", 0.484, 0.7788, 0.0065], ["Si", 0.7764, 0.4836, 0.9922], ["O", 0.9615, 0.0419, 0.8353], ["Al", 0.0433, 0.7139, 0.8469], ["O", 0.1265, 0.4125, 0.8739], ["O", 0.5978, 0.9696, 0.8997], ["O", 0.1417, 0.4542, 0.6398], ["B", 0.3902, 0.3412, 0.469], ["O", 0.8206, 0.2026, 0.5254], ["B", 0.0729, 0.672, 0.5345], ["B", 0.0025, 0.1207, 0.6499], ["B", 0.0686, 0.917, 0.6226], ["O", 0.69, 0.6017, 0.8642], ["O", 0.5616, 0.4064, 0.909], ["B", 0.5877, 0.1325, 0.6888], ["O", 0.8792, 0.1741, 0.6573], ["O", 0.9813, 0.0241, 0.9397], ["O", 0.9043, 0.7627, 0.7333], ["B", 0.834, 0.7159, 0.7039], ["O", 0.6436, 0.4788, 0.776], ["Al", 0.0363, 0.4804, 0.5974], ["Al", 0.3786, 0.6593, 0.8501], ["Al", 0.4408, 0.8527, 0.5553], ["Al", 0.8816, 0.3277, 0.6797], ["O", 0.5109, 0.4526, 0.6971], ["B", 0.2353, 0.6687, 0.7185], ["O", 0.0935, 0.2597, 0.9518], ["O", 0.3094, 0.734, 0.9392], ["O", 0.3308, 0.6139, 0.7371], ["O", 0.1832, 0.5299, 0.9638], ["B", 0.6327, 0.2182, 0.8298], ["O", 0.9085, 0.5251, 0.7803], ["B", 0.0205, 0.4919, 0.7929], ["Al", 0.3757, 0.4631, 0.7318], ["O", 0.2519, 0.0038, 0.8464], ["O", 0.1791, 0.6177, 0.6844], ["Al", 0.3731, 0.3579, 0.8359], ["O", 0.4578, 0.4382, 0.457], ["O", 0.0276, 0.531, 0.4615], ["O", 0.03, 0.8652, 0.8767], ["O", 0.7905, 0.9396, 0.5228], ["O", 0.1196, 0.5987, 0.5674], ["O", 0.0727, 0.3835, 0.7804], ["B", 0.4726, 0.3283, 0.919], ["B", 0.01, 0.3074, 0.7536], ["O", 0.3281, 0.934, 0.7285], ["Al", 0.1145, 0.0976, 0.9336], ["O", 0.305, 0.5943, 0.6239], ["Al", 0.9429, 0.8794, 0.9236], ["B", 0.21, 0.897, 0.733], ["Al", 0.2661, 0.0688, 0.5876], ["O", 0.0224, 0.7973, 0.6195], ["O", 0.3596, 0.1389, 0.6263], ["O", 0.9487, 0.2071, 0.7635], ["B", 0.7221, 0.1699, 0.5028], ["O", 0.7043, 0.2092, 0.4636], ["O", 0.9785, 0.1546, 0.5729], ["O", 0.0991, 0.1953, 0.6538], ["O", 0.5788, 0.0254, 0.7079], ["O", 0.125, 0.1195, 0.4352], ["O", 0.3605, 0.3349, 0.8972], ["O", 0.9939, 0.9983, 0.6438], ["B", 0.4955, 0.8196, 0.6446], ["B", 0.0764, 0.2374, 0.5652], ["B", 0.829, 0.5214, 0.629], ["O", 0.3619, 0.3878, 0.9914], ["O", 0.049, 0.3584, 0.5643], ["O", 0.4851, 0.6988, 0.8125], ["B", 0.2505, 0.1282, 0.8523], ["Al", 0.2963, 0.5918, 0.5694], ["O", 0.2825, 0.3619, 0.7057], ["Al", 0.8665, 0.1119, 0.797], ["O", 0.742, 0.631, 0.718], ["O", 0.6993, 0.0062, 0.9612], ["O", 0.1804, 0.7716, 0.7343], ["B", 0.4237, 0.2363, 0.6143], ["O", 0.3537, 0.4478, 0.5504], ["O", 0.5584, 0.3288, 0.8261], ["O", 0.9712, 0.7407, 0.5324], ["O", 0.8741, 0.8656, 0.9915], ["O", 0.0361, 0.7537, 0.9531], ["B", 0.4939, 0.3341, 0.6786], ["O", 0.142, 0.6305, 0.8831], ["B", 0.0048, 0.9287, 0.84], ["B", 0.4266, 0.7035, 0.9327], ["O", 0.0164, 0.3427, 0.7106], ["Al", 0.6224, 0.5534, 0.909], ["O", 0.6301, 0.0907, 0.5203], ["O", 0.5202, 0.7237, 0.9607], ["O", 0.1898, 0.1887, 0.5626], ["O", 0.8466, 0.7462, 0.6632], ["O", 0.7148, 0.5423, 0.6403], ["O", 0.7876, 0.8655, 0.9124], ["O", 0.4678, 0.6408, 0.898], ["B", 0.4889, 0.8132, 0.7984], ["O", 0.5704, 0.8447, 0.7653], ["O", 0.3543, 0.8544, 0.4335], ["O", 0.5766, 0.135, 0.8549], ["O", 0.7552, 0.715, 0.805], ["O", 0.3019, 0.5144, 0.8439], ["O", 0.1825, 0.651, 0.4309], ["O", 0.3019, 0.216, 0.829], ["B", 0.555, 0.4115, 0.792], ["B", 0.4046, 0.3393, 0.5456], ["B", 0.7688, 0.1439, 0.6344], ["O", 0.889, 0.3855, 0.98], ["B", 0.1197, 0.6162, 0.4649], ["O", 0.3925, 0.893, 0.9979], ["O", 0.7551, 0.3763, 0.7038], ["O", 0.7973, 0.7551, 0.4638], ["Al", 0.1536, 0.3303, 0.6782], ["O", 0.4928, 0.8524, 0.608], ["O", 0.6182, 0.6118, 0.4353], ["B", 0.2178, 0.5594, 0.6497], ["O", 0.6828, 0.9549, 0.8324], ["O", 0.4229, 0.913, 0.8123], ["B", 0.166, 0.5203, 0.8564], ["O", 0.2801, 0.7884, 0.8483], ["O", 0.7707, 0.1335, 0.5929], ["O", 0.2351, 0.0399, 0.961], ["O", 0.1517, 0.6663, 0.5011], ["O", 0.0242, 0.8404, 0.8082], ["Al", 0.7651, 0.5824, 0.7717], ["O", 0.3763, 0.0089, 0.55], ["O", 0.1828, 0.1628, 0.8883], ["O", 0.9153, 0.6088, 0.6126], ["O", 0.7405, 0.2043, 0.8111], ["O", 0.8399, 0.9671, 0.7688], ["O", 0.3607, 0.7211, 0.5493], ["B", 0.8584, 0.1623, 0.5637], ["O", 0.0904, 0.5676, 0.8192], ["O", 0.5011, 0.7946, 0.6826], ["O", 0.4654, 0.3317, 0.6382], ["O", 0.7177, 0.5504, 0.953], ["B", 0.6699, 0.9573, 0.5246], ["O", 0.2901, 0.2959, 0.4508], ["Al", 0.4825, 0.9095, 0.7225], ["O", 0.5231, 0.234, 0.7016], ["Al", 0.9828, 0.885, 0.7559], ["Al", 0.1953, 0.3177, 0.908], ["O", 0.6617, 0.1443, 0.6541], ["O", 0.8698, 0.3712, 0.4349], ["O", 0.4528, 0.0521, 0.4655], ["Al", 0.8919, 0.8389, 0.497], ["O", 0.4299, 0.4154, 0.7819], ["O", 0.5771, 0.8795, 0.5284], ["B", 0.6191, 0.0163, 0.8611], ["B", 0.6974, 0.9423, 0.9241], ["Al", 0.1669, 0.6641, 0.9348], ["O", 0.4259, 0.2794, 0.5059], ["O", 0.1085, 0.9695, 0.7381], ["B", 0.7816, 0.665, 0.847], ["Al", 0.669, 0.5012, 0.6906], ["O", 0.8969, 0.413, 0.6319], ["O", 0.4499, 0.2513, 0.5721], ["O", 0.4867, 0.2421, 0.9504], ["B", 0.3175, 0.9014, 0.8358], ["O", 0.8951, 0.6725, 0.8611], ["B", 0.9292, 0.7269, 0.6321], ["Al", 0.7208, 0.872, 0.7898], ["O", 0.1756, 0.9475, 0.6053], ["O", 0.9831, 0.935, 0.4649], ["Al", 0.4602, 0.1068, 0.5155]]}, "structure_after_r2scan": {"lattice_angstrom": [[10.88, 0.0, 0.0], [0.0, 10.88, 0.0], [0.0, 0.0, 32.459]], "sites_fractional": [["Si", 0.0256, 0.0117, 0.4231], ["Si", 0.2191, 0.2234, 0.4129], ["Si", 0.9708, 0.4773, 0.4178], ["Si", 0.2691, 0.7583, 0.4082], ["Si", 0.4486, 0.9753, 0.4219], ["Si", 0.7724, 0.2695, 0.4204], ["Si", 0.521, 0.5157, 0.4161], ["Si", 0.7237, 0.7206, 0.4226], ["Si", 0.1151, 0.3738, 0.3762], ["Si", 0.3659, 0.1171, 0.3747], ["Si", 0.1212, 0.8762, 0.3756], ["Si", 0.3856, 0.6209, 0.372], ["Si", 0.6276, 0.3693, 0.3776], ["Si", 0.877, 0.1188, 0.3815], ["Si", 0.6173, 0.876, 0.3845], ["Si", 0.8656, 0.623, 0.3778], ["Si", 0.994, 0.245, 0.3352], ["Si", 0.2447, 0.9961, 0.3326], ["Si", 0.9952, 0.747, 0.3358], ["Si", 0.248, 0.4967, 0.335], ["Si", 0.4978, 0.2465, 0.3359], ["Si", 0.746, 0.9973, 0.3389], ["Si", 0.5072, 0.7554, 0.3346], ["Si", 0.7479, 0.4969, 0.3344], ["Si", 0.125, 0.125, 0.2933], ["Si", 0.375, 0.375, 0.2933], ["Si", 0.125, 0.625, 0.2933], ["Si", 0.375, 0.875, 0.2933], ["Si", 0.625, 0.125, 0.2933], ["Si", 0.875, 0.375, 0.2933], ["Si", 0.625, 0.625, 0.2933], ["Si", 0.875, 0.875, 0.2933], ["Si", 0.0, 0.0, 0.2514], ["Si", 0.25, 0.25, 0.2514], ["Si", 0.0, 0.5, 0.2514], ["Si", 0.25, 0.75, 0.2514], ["Si", 0.5, 0.0, 0.2514], ["Si", 0.75, 0.25, 0.2514], ["Si", 0.5, 0.5, 0.2514], ["Si", 0.75, 0.75, 0.2514], ["Si", 0.125, 0.375, 0.2095], ["Si", 0.375, 0.125, 0.2095], ["Si", 0.125, 0.875, 0.2095], ["Si", 0.375, 0.625, 0.2095], ["Si", 0.625, 0.375, 0.2095], ["Si", 0.875, 0.125, 0.2095], ["Si", 0.625, 0.875, 0.2095], ["Si", 0.875, 0.625, 0.2095], ["Si", 0.0, 0.25, 0.1676], ["Si", 0.25, 0.0, 0.1676], ["Si", 0.0, 0.75, 0.1676], ["Si", 0.25, 0.5, 0.1676], ["Si", 0.5, 0.25, 0.1676], ["Si", 0.75, 0.0, 0.1676], ["Si", 0.5, 0.75, 0.1676], ["Si", 0.75, 0.5, 0.1676], ["Si", 0.125, 0.125, 0.1257], ["Si", 0.375, 0.375, 0.1257], ["Si", 0.125, 0.625, 0.1257], ["Si", 0.375, 0.875, 0.1257], ["Si", 0.625, 0.125, 0.1257], ["Si", 0.875, 0.375, 0.1257], ["Si", 0.625, 0.625, 0.1257], ["Si", 0.875, 0.875, 0.1257], ["Si", 0.002, 0.0051, 0.0824], ["Si", 0.2514, 0.2484, 0.084], ["Si", 0.9988, 0.5035, 0.0863], ["Si", 0.2476, 0.751, 0.0839], ["Si", 0.5021, 0.0013, 0.0837], ["Si", 0.7497, 0.2507, 0.0814], ["Si", 0.5008, 0.5016, 0.082], ["Si", 0.7531, 0.7451, 0.0851], ["Si", 0.1203, 0.3787, 0.0465], ["Si", 0.3831, 0.1322, 0.0411], ["Si", 0.1331, 0.8823, 0.041], ["Si", 0.3707, 0.6292, 0.0407], ["Si", 0.6287, 0.3805, 0.0378], ["Si", 0.885, 0.1352, 0.0377], ["Si", 0.6309, 0.87, 0.0446], ["Si", 0.8799, 0.6238, 0.0426], ["Si", 0.9906, 0.2929, 0.9975], ["Si", 0.2844, 0.9871, 0.0009], ["Si", 0.9819, 0.7754, 0.0044], ["Si", 0.2522, 0.4837, 0.0036], ["Si", 0.4727, 0.2853, 0.9974], ["Si", 0.7717, 0.9807, 0.0058], ["Si", 0.4825, 0.7743, 0.0024], ["Si", 0.7773, 0.4901, 0.998], ["O", 0.9297, 0.069, 0.8415], ["Al", 0.0346, 0.7445, 0.8488], ["O", 0.1078, 0.4306, 0.8769], ["O", 0.5829, 0.0025, 0.9058], ["O", 0.1354, 0.4775, 0.6434], ["B", 0.3892, 0.3465, 0.4677], ["O", 0.8156, 0.2162, 0.5266], ["B", 0.0637, 0.6871, 0.535], ["B", 0.9938, 0.1429, 0.6498], ["B", 0.0648, 0.9376, 0.6239], ["O", 0.67, 0.6612, 0.8778], ["O", 0.5227, 0.4765, 0.9185], ["B", 0.5724, 0.1489, 0.6885], ["O", 0.8692, 0.1927, 0.658], ["O", 0.9802, 0.0369, 0.9449], ["O", 0.8746, 0.7922, 0.7396], ["B", 0.8186, 0.7377, 0.7084], ["O", 0.6292, 0.5083, 0.7831], ["Al", 0.032, 0.5016, 0.6001], ["Al", 0.3274, 0.6877, 0.8443], ["Al", 0.4318, 0.8717, 0.5567], ["Al", 0.8704, 0.3442, 0.6821], ["O", 0.5008, 0.4715, 0.7008], ["B", 0.2237, 0.6901, 0.7185], ["O", 0.0851, 0.268, 0.9567], ["O", 0.2864, 0.7303, 0.9502], ["O", 0.3038, 0.6242, 0.7406], ["O", 0.183, 0.5058, 0.9572], ["B", 0.6109, 0.2504, 0.8367], ["O", 0.8893, 0.5521, 0.7808], ["B", 0.9984, 0.5161, 0.7952], ["Al", 0.3628, 0.4793, 0.7352], ["O", 0.211, 0.0312, 0.846], ["O", 0.1909, 0.6569, 0.6792], ["Al", 0.355, 0.3793, 0.8413], ["O", 0.458, 0.4422, 0.4558], ["O", 0.0271, 0.5389, 0.4603], ["O", 0.0101, 0.8894, 0.8805], ["O", 0.7863, 0.9542, 0.5215], ["O", 0.112, 0.6175, 0.5687], ["O", 0.0493, 0.406, 0.7835], ["B", 0.4591, 0.3729, 0.9229], ["B", 0.9901, 0.3269, 0.7571], ["O", 0.3011, 0.9596, 0.7321], ["Al", 0.112, 0.1118, 0.9359], ["O", 0.3061, 0.5987, 0.6198], ["Al", 0.9287, 0.8957, 0.9294], ["B", 0.1841, 0.9158, 0.7352], ["Al", 0.2612, 0.0896, 0.5873], ["O", 0.0176, 0.8176, 0.6224], ["O", 0.3522, 0.1637, 0.6258], ["O", 0.9247, 0.2294, 0.7674], ["B", 0.7201, 0.1807, 0.5027], ["O", 0.7064, 0.2144, 0.4631], ["O", 0.9696, 0.1767, 0.5762], ["O", 0.0879, 0.2202, 0.6543], ["O", 0.554, 0.0391, 0.7049], ["O", 0.1267, 0.1217, 0.4342], ["O", 0.3472, 0.3628, 0.9003], ["O", 0.9887, 0.0202, 0.6441], ["B", 0.4599, 0.8391, 0.6479], ["B", 0.0686, 0.2577, 0.5675], ["B", 0.8235, 0.5421, 0.6327], ["O", 0.3538, 0.3792, 0.9929], ["O", 0.0424, 0.379, 0.5675], ["O", 0.4398, 0.723, 0.8077], ["B", 0.228, 0.1558, 0.8549], ["Al", 0.29, 0.6067, 0.5655], ["O", 0.2732, 0.3779, 0.708], ["Al", 0.8393, 0.141, 0.8027], ["O", 0.7254, 0.6522, 0.7213], ["O", 0.6951, 0.0256, 0.9657], ["O", 0.163, 0.7897, 0.7343], ["B", 0.4157, 0.2634, 0.615], ["O", 0.3434, 0.4644, 0.5441], ["O", 0.5399, 0.3633, 0.834], ["O", 0.9633, 0.7568, 0.533], ["O", 0.8697, 0.8703, 0.9892], ["O", 0.0237, 0.7486, 0.9549], ["B", 0.484, 0.3542, 0.6811], ["O", 0.1342, 0.6505, 0.8841], ["B", 0.9749, 0.9556, 0.8454], ["B", 0.3929, 0.7215, 0.9295], ["O", 0.0044, 0.3566, 0.7136], ["Al", 0.6151, 0.6046, 0.9238], ["O", 0.6262, 0.1043, 0.5206], ["O", 0.5075, 0.7161, 0.9533], ["O", 0.1805, 0.2072, 0.563], ["O", 0.8475, 0.7628, 0.6682], ["O", 0.709, 0.563, 0.6437], ["O", 0.7752, 0.8952, 0.9129], ["O", 0.4087, 0.709, 0.8895], ["B", 0.4534, 0.841, 0.8002], ["O", 0.5411, 0.88, 0.7695], ["O", 0.3562, 0.8584, 0.4327], ["O", 0.5531, 0.1672, 0.8609], ["O", 0.7283, 0.7454, 0.8111], ["O", 0.2767, 0.5307, 0.8421], ["O", 0.1939, 0.6525, 0.4336], ["O", 0.2854, 0.2382, 0.831], ["B", 0.5394, 0.4403, 0.798], ["B", 0.3982, 0.3563, 0.5439], ["B", 0.7591, 0.161, 0.6354], ["O", 0.8834, 0.3895, 0.9824], ["B", 0.1194, 0.6227, 0.4652], ["O", 0.4018, 0.8962, 0.9924], ["O", 0.743, 0.3932, 0.7055], ["O", 0.7931, 0.7635, 0.4634], ["Al", 0.143, 0.3504, 0.681], ["O", 0.4625, 0.8745, 0.6115], ["O", 0.6187, 0.6156, 0.4348], ["B", 0.2205, 0.5797, 0.6479], ["O", 0.6501, 0.986, 0.8365], ["O", 0.3885, 0.9366, 0.8179], ["B", 0.1449, 0.5361, 0.8576], ["O", 0.2173, 0.8118, 0.836], ["O", 0.762, 0.1468, 0.5941], ["O", 0.2367, 0.042, 0.9583], ["O", 0.1427, 0.6756, 0.502], ["O", 0.9887, 0.8718, 0.8121], ["Al", 0.7467, 0.6156, 0.7772], ["O", 0.3705, 0.029, 0.5493], ["O", 0.1736, 0.1917, 0.8923], ["O", 0.91, 0.6292, 0.616], ["O", 0.7169, 0.2369, 0.8169], ["O", 0.8079, 0.9993, 0.7733], ["O", 0.3547, 0.7396, 0.5484], ["B", 0.8505, 0.1789, 0.5653], ["O", 0.0674, 0.5887, 0.8219], ["O", 0.462, 0.8134, 0.6859], ["O", 0.4568, 0.3553, 0.6407], ["O", 0.7246, 0.5708, 0.9608], ["B", 0.6667, 0.9719, 0.5266], ["O", 0.2906, 0.2981, 0.4498], ["Al", 0.4548, 0.9335, 0.7248], ["O", 0.5133, 0.2519, 0.7027], ["Al", 0.9499, 0.9175, 0.761], ["Al", 0.1802, 0.3523, 0.916], ["O", 0.6531, 0.1619, 0.6556], ["O", 0.8717, 0.3747, 0.4348], ["O", 0.4575, 0.0539, 0.464], ["Al", 0.8859, 0.8509, 0.4957], ["O", 0.4187, 0.4339, 0.7846], ["O", 0.5754, 0.8953, 0.5348], ["B", 0.5947, 0.0476, 0.8668], ["B", 0.6868, 0.9702, 0.9273], ["Al", 0.1508, 0.6575, 0.9373], ["O", 0.4225, 0.2868, 0.5059], ["O", 0.0808, 0.9857, 0.7407], ["B", 0.7637, 0.7022, 0.8551], ["Al", 0.6594, 0.5205, 0.6937], ["O", 0.891, 0.434, 0.6356], ["O", 0.4449, 0.2823, 0.5738], ["O", 0.4978, 0.2749, 0.9476], ["B", 0.2701, 0.9276, 0.8332], ["O", 0.8829, 0.6959, 0.8625], ["B", 0.9266, 0.7457, 0.6361], ["Al", 0.6911, 0.9014, 0.7952], ["O", 0.1715, 0.9678, 0.6063], ["O", 0.9806, 0.9428, 0.4641], ["Al", 0.4577, 0.1155, 0.5124]]}, "definitions": "The barrier for holes is the channel's valence edge less the insulator's, and that for electrons is the insulator's conduction edge less the channel's. By our own rule, the glass's valence edge passes over one filled level for every 20 anions, which in oxides usually puts it 0.2 to 0.7 eV under the highest, and with nitrogen can put it further. Its conduction edge passes over up to as many empty levels that are spread over fewer than ten atoms.", "run_times": ["r²SCAN and HSE06 on the channel's crystal in our DFT code (8 atoms): 26 s on 16 vCPUs (Intel Xeon).", "melt, quench and vibrations of the glass with PET-MAD, 6 runs (125 atoms): 2,730 to 4,845 s each on 4 vCPUs (AMD EPYC).", "r²SCAN relaxation of the glass in our DFT code, 6 runs (125 atoms): 120 to 436 s each on 16 vCPUs (AMD EPYC, Intel Xeon).", "levels of the glass in our DFT code, once with HSE06 and twice with dielectric-dependent PBE0, 6 runs (125 atoms): 251 to 324 s each on 16 vCPUs (AMD EPYC, Intel Xeon).", "melt and quench of the insulator on the channel with PET-MAD, 10 runs (249 atoms): 759 to 1,491 s each on 16 vCPUs (AMD EPYC, Intel Xeon).", "r²SCAN relaxation of the stack in our DFT code, 10 runs (249 atoms): 103 to 254 s each on 16 vCPUs (AMD EPYC, Intel Xeon)."]}